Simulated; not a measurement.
{"title": "The residual resistivity of TiSi2 (C54) with S on sites of Si, 6.2 for each 100 of all its sites, which is 9% of its Si sites", "composition, at.%": {"Ti": 33.3, "Si": 60.5, "S": 6.2}, "the perfect crystal": "TiSi2 (C54), Fddd (70)", "series": ["The residual resistivity of TiSi2 (C54) with S on sites of Si", "The residual resistivity of TiSi2 (C54) with defects, about 6 for each 100 of all the crystal's sites", "The residual resistivity of silicides with S on sites of Si, about 6 for each 100 of all the crystal's sites"], "method": "The Kubo–Greenwood formula, summed by our own script on the levels and velocities of plane-wave PAW DFT in VASP 6.6.1, in r²SCAN, PBEsol and LDA, all on structures that PBEsol relaxed at 400 eV on 2×2×2 k-points. Each method has one self-consistent run on each cell, on 8 other inequivalent k-points, at 400 eV, with a Gaussian smearing of 0.1 eV and the PBE PAW datasets Si, S and Ti_pv. The runs have no spin, and no moments were tried. A periodic cell conducts perfectly by itself, so each one's conductivity, as a mean over directions, was summed with an added scattering rate η of 0.1 to 0.5 eV (a Lorentzian's half width), and fitted to 1/(ρ + aη) + cη. The result is the cells' mean ρ, and the extrapolation is our own. The atoms are at rest, so it leaves out phonons, as well as grain boundaries, surfaces, spin–orbit coupling and localisation beyond the cell.", "structures found by": "Three supercells of different shapes each had 70 Ti and 140 Si sites. In each, 13 random Si atoms were replaced by S. Each cell was shaken and relaxed on the learned potential PET-MAD, and PBEsol then relaxed its atoms and its cell. The disorder is frozen in, and wasn't annealed. We didn't calculate whether the crystal would hold so much, or would hold it in this form, so a real film may instead have other defects, clusters or a second phase.", "our tests": "We compared about 680 of our results with about 3 defects for each 100 sites, in PBEsol, with the dilute limit by another method and program, which they needn't match exactly. In hosts with ample carriers, about 530 defects with no spin gave a median of 0.99 times that limit, with four fifths between 0.78 and 1.22 times, and all between 0.3 and 2.5. Another 70 weak scatterers, whose limit is under 5 µΩ·cm, gave 0.8 to 2.3 times, and 34 that were run with spin 0.2 to 1.9. In semimetals and other hosts with few carriers, 46 gave 0.1 to 3.3 times. That leaves out the cases that we call unresolved and ten whose guests lay in another place, and no larger amount was compared. The functionals share these errors, so their spread is no bound on them.", "lab check": "This method narrowly passed its lab check on crystals. r²SCAN (or PBEsol, for three with moments) was off by a factor of 1.32 on average, where our limit for passing is 1.35, against the measured residual resistivities of 21 crystals with 2 to 26% of vacancies or solutes. It gave 0.6 to 1.3 times the measured value, but 3.5 times for one nitride whose perfect crystal is unstable. It put in the right order all ten pairs that differ only in amount, and whose measured values differ by over 20%. None had interstitials or exchanged atoms, and none was of NiAl, TiN, Ru, Mo, Rh or Ir.", "doubts": ["Some of these results are doubtful; see the notes after them."], "results": {"r²SCAN": {"the residual resistivity, in µΩ·cm": 40.8, "the same from each cell alone, µΩ·cm": [41.5, 28.6, 52.2], "the same from η of 0.2 to 0.6 eV, µΩ·cm": 50.2, "the same for the perfect crystal, which should give zero, µΩ·cm": 1.1, "states at the Fermi level, per eV and atom": 0.25, "the perfect crystal's states there": 0.36}, "PBEsol": {"the residual resistivity, in µΩ·cm": 40.6, "the same from each cell alone, µΩ·cm": [41.4, 28.5, 51.9], "the same from η of 0.2 to 0.6 eV, µΩ·cm": 50.6, "the same for the perfect crystal, which should give zero, µΩ·cm": 1.4, "states at the Fermi level, per eV and atom": 0.26, "the perfect crystal's states there": 0.39}, "LDA": {"the residual resistivity, in µΩ·cm": 40.8, "the same from each cell alone, µΩ·cm": [41.8, 28.4, 52.3], "the same from η of 0.2 to 0.6 eV, µΩ·cm": 51.0, "the same for the perfect crystal, which should give zero, µΩ·cm": 1.4, "states at the Fermi level, per eV and atom": 0.26, "the perfect crystal's states there": 0.4}}, "the methods' range, as % of their mean": 0, "the resistivity over the number of defects for each 100 of all the sites, µΩ·cm": {"r²SCAN": 6.6, "PBEsol": 6.6, "LDA": 6.6}, "each element's rough share of the states at the Fermi level within the atoms' spheres, in r²SCAN, %": {"Ti": 80, "Si": 17, "S": 3}, "the relaxed cells, in PBEsol": {"density, g/cm³": 4.22, "the perfect crystal's density, g/cm³": 4.18, "swelling over the perfect crystal with as many sites, % by volume (unsure by 0.5 points or more)": -0.3, "the largest principal strain of any cell against the perfect crystal, at equal volumes, % (unsure by up to 2 points)": 0.4, "rms move of the atoms from their sites, Å": 0.07, "shortest and typical distance from an atom of the first element to the nearest of the second, Å": {"S–S": [2.71, 3.15], "S–Ti": [2.42, 2.46], "S–Si": [2.43, 2.56], "Ti–Ti": [2.98, 3.11], "Ti–Si": [2.47, 2.52], "Si–Si": [2.39, 2.48]}}, "the first cell": {"vectors, Å": [[-4.75, -12.271, 4.267], [4.725, 4.083, 12.749], [-11.868, 8.178, 4.267]], "atoms, Å": [["Si", -15.44, -3.43, 10.63], ["Si", -14.27, -2.82, 12.76], ["Si", -2.38, -5.44, 8.51], ["Si", -3.56, -3.46, 6.38], ["Si", -2.38, -2.82, 8.52], ["Si", -2.49, 2.8, 8.48], ["Si", -1.19, 0.77, 6.3], ["Si", -1.25, 3.42, 6.39], ["Si", -4.76, -5.43, 12.77], ["Si", -3.66, -7.41, 10.65], ["Si", -3.56, -4.81, 10.63], ["Si", -2.41, -6.83, 12.78], ["Si", -2.36, -1.35, 12.72], ["Si", -1.2, -3.39, 10.63], ["Si", -1.2, -0.75, 10.62], ["Si", -0.01, -2.77, 12.76], ["Si", -0.03, 2.75, 12.75], ["Si", 1.23, 0.69, 10.72], ["Si", 1.16, 3.39, 10.67], ["Si", 2.37, 1.35, 12.79], ["Si", -2.38, -5.45, 17.02], ["Si", -1.21, -7.47, 14.87], ["Si", -1.19, -4.81, 14.9], ["Si", -4.75, -10.97, 4.23], ["Si", -4.73, -5.44, 4.26], ["Si", 1.15, -3.39, 14.89], ["Si", 1.17, -0.72, 14.88], ["Si", -2.36, -6.84, 4.23], ["Si", -2.31, -1.35, 4.17], ["Si", -1.19, -3.39, 2.13], ["Si", -1.18, -0.69, 2.1], ["Si", -11.87, 5.41, 8.52], ["Si", -4.82, -9.52, 8.62], ["Si", -6.01, 0.72, 6.42], ["Si", -4.77, 1.28, 8.56], ["Si", -9.35, -5.39, 12.71], ["Si", -3.53, 4.88, 6.4], ["Si", -8.2, -4.8, 10.62], ["Si", -2.35, 5.44, 8.54], ["Si", -5.89, -3.4, 10.65], ["Si", -5.83, -0.76, 10.61], ["Si", -4.68, -2.81, 12.79], ["Si", -4.74, 2.77, 12.75], ["Si", -3.54, 0.7, 10.65], ["Si", -3.56, 3.37, 10.61], ["Si", -2.38, 1.34, 12.78], ["Si", -2.39, 6.83, 12.76], ["Si", -1.19, 4.79, 10.65], ["Si", -5.95, -4.8, 14.9], ["Si", -0.02, 5.44, 12.76], ["Si", -3.53, -3.42, 14.89], ["Si", -3.51, -0.74, 14.78], ["Si", -2.32, -2.81, 17.0], ["Si", -7.01, -1.28, 4.27], ["Si", -1.21, 0.71, 14.91], ["Si", -1.18, 3.39, 14.89], ["Si", -4.74, -2.81, 4.25], ["Si", -4.68, 2.77, 4.18], ["Si", -3.58, 0.71, 2.13], ["Si", -8.31, -8.88, 6.36], ["Si", -2.38, 1.35, 4.21], ["Si", -7.13, -5.42, 8.47], ["Si", -6.01, -7.42, 6.41], ["Si", -5.93, -4.8, 6.36], ["Si", -4.78, -6.83, 8.52], ["Si", -4.76, -1.36, 8.53], ["Si", -8.44, 4.84, 6.31], ["Si", -8.4, 7.41, 6.41], ["Si", -11.88, -1.27, 12.8], ["Si", -9.51, -2.83, 12.85], ["Si", -9.53, 2.81, 12.79], ["Si", -8.35, 3.4, 10.69], ["Si", -7.1, 1.42, 12.83], ["Si", -7.22, 6.84, 12.83], ["Si", -5.85, 4.71, 10.72], ["Si", -4.74, 5.39, 12.82], ["Si", -9.56, -1.37, 17.04], ["Si", -8.28, -3.33, 14.93], ["Si", -8.4, -0.7, 14.98], ["Si", -7.21, -2.83, 17.05], ["Si", -7.22, 2.8, 17.01], ["Si", -5.98, 0.79, 14.88], ["Si", -5.98, 3.39, 14.86], ["Si", -9.49, 2.74, 4.28], ["Si", -3.58, 4.79, 14.91], ["Si", -3.59, 7.47, 14.89], ["Si", -7.13, 1.3, 4.24], ["Si", -11.93, -5.45, 8.57], ["Si", -10.71, -7.47, 6.44], ["Si", -10.75, -4.83, 6.52], ["Si", -9.5, -6.82, 8.54], ["Si", -9.45, -1.32, 8.42], ["Si", -8.25, -3.36, 6.53], ["Si", -8.25, -0.71, 6.39], ["Si", -7.11, -2.75, 8.59], ["Si", -7.19, 2.76, 8.58], ["Si", -13.06, 0.83, 10.65], ["Si", -1.2, -4.77, 6.39], ["Si", -11.87, 1.37, 12.77], ["Si", -0.03, -1.4, 8.5], ["Si", -10.7, 4.78, 10.63], ["Si", -10.72, 7.42, 10.65], ["Si", -9.52, 5.42, 12.74], ["Si", 2.36, 2.83, 8.6], ["Si", -8.39, 8.87, 10.62], ["Si", -7.17, 9.46, 12.78], ["Si", -0.03, -5.43, 12.75], ["Si", -10.63, 0.77, 14.85], ["Si", -10.72, 3.39, 14.91], ["Si", -9.52, 1.34, 17.01], ["Si", -9.53, 6.84, 17.03], ["Si", -8.34, 4.81, 14.89], ["Si", -8.36, 7.46, 14.91], ["Si", -7.15, 5.43, 17.0], ["Si", -7.14, 10.93, 17.01], ["Si", -5.96, 8.88, 14.87], ["Si", -10.73, -0.71, 19.13], ["Si", -9.54, 5.43, 4.22], ["Si", -14.19, -1.33, 8.49], ["Si", -8.37, 0.69, 19.08], ["Si", -13.04, -0.7, 6.4], ["Si", -11.92, -2.8, 8.39], ["Si", -11.88, 2.75, 8.55], ["Si", -10.71, 0.67, 6.33], ["Si", -10.69, 3.35, 6.42], ["Si", -9.55, 1.32, 8.38], ["Si", -9.58, 6.89, 8.55], ["S", -3.57, -8.92, 6.42], ["S", -3.55, -0.79, 6.38], ["S", -0.01, 1.3, 8.5], ["S", -5.94, 3.26, 6.39], ["S", -7.11, -1.26, 12.78], ["S", -4.78, -1.38, 16.99], ["S", -7.11, 5.32, 8.5], ["S", -10.72, -3.44, 10.68], ["S", -10.71, -0.72, 10.65], ["S", -8.27, 0.81, 10.65], ["S", -5.95, 7.33, 10.64], ["S", -4.75, 1.36, 17.01], ["S", -13.09, -0.76, 14.89], ["Ti", -1.21, -6.22, 10.63], ["Ti", -2.38, -8.21, 8.51], ["Ti", -1.2, 2.03, 10.56], ["Ti", -2.37, 0.02, 8.43], ["Ti", -3.58, -6.15, 14.9], ["Ti", -0.02, 4.02, 8.51], ["Ti", -1.21, -2.04, 14.88], ["Ti", -2.38, -4.1, 12.76], ["Ti", -3.57, -2.05, 2.13], ["Ti", -0.04, 0.0, 12.77], ["Ti", -5.87, -10.19, 6.39], ["Ti", 2.35, 4.09, 12.75], ["Ti", -3.57, -6.22, 6.39], ["Ti", -4.71, -8.2, 4.34], ["Ti", -1.24, -2.01, 6.38], ["Ti", -2.37, -4.08, 4.26], ["Ti", 1.2, 2.06, 6.45], ["Ti", 0.0, 0.02, 4.24], ["Ti", -3.63, 6.16, 10.65], ["Ti", -4.84, 4.1, 8.45], ["Ti", -5.97, -2.0, 14.9], ["Ti", -7.13, -4.0, 12.78], ["Ti", -3.6, 2.03, 14.96], ["Ti", -4.82, -0.02, 12.77], ["Ti", -1.21, 6.14, 14.88], ["Ti", -2.4, 4.09, 12.76], ["Ti", -8.36, -6.11, 6.32], ["Ti", -4.78, -4.01, 17.02], ["Ti", -5.89, -2.05, 6.4], ["Ti", -7.23, -4.09, 4.27], ["Ti", -3.62, 2.01, 6.38], ["Ti", -4.71, 0.0, 4.34], ["Ti", -5.96, -6.13, 10.64], ["Ti", -7.15, -8.18, 8.52], ["Ti", -3.57, -2.06, 10.63], ["Ti", -4.76, -4.08, 8.5], ["Ti", -10.75, -2.07, 14.91], ["Ti", -11.82, -4.11, 12.79], ["Ti", -8.33, 2.03, 14.89], ["Ti", -9.46, -0.04, 12.67], ["Ti", -5.96, 6.14, 14.89], ["Ti", -7.15, 4.1, 12.76], ["Ti", -8.34, -2.04, 19.15], ["Ti", -4.81, 8.14, 12.69], ["Ti", -10.64, -2.08, 6.3], ["Ti", -7.04, -0.02, 17.03], ["Ti", -8.25, 2.09, 6.38], ["Ti", -4.76, 3.98, 17.0], ["Ti", -5.98, 6.17, 6.45], ["Ti", -7.09, 4.06, 4.33], ["Ti", -8.37, -2.0, 10.71], ["Ti", -9.54, -4.05, 8.63], ["Ti", -6.0, 1.98, 10.65], ["Ti", -7.16, 0.01, 8.59], ["Ti", 1.16, -2.04, 10.62], ["Ti", -11.88, 4.09, 12.76], ["Ti", -8.33, 10.2, 14.91], ["Ti", -9.57, 8.23, 12.77], ["Ti", -10.7, 2.04, 19.14], ["Ti", -11.91, -0.02, 16.94], ["Ti", -13.04, 2.04, 6.39], ["Ti", -9.52, 4.08, 17.02], ["Ti", -10.69, 6.12, 6.4], ["Ti", -7.14, 8.16, 17.02], ["Ti", -12.98, -2.03, 10.65], ["Ti", -14.24, -4.07, 8.51], ["Ti", -10.63, 1.92, 10.64], ["Ti", -11.83, -0.04, 8.57], ["Ti", -8.23, 6.12, 10.56], ["Ti", -9.45, 4.11, 8.53]]}, "notes_on_the_results": {"doubts": ["In r²SCAN, PBEsol and LDA the cells differ so much that the value is over 15% unsure.", "In r²SCAN, PBEsol and LDA a higher range of η moves the value by over 20%."]}, "run_times": ["relaxations with the learned potential PET-MAD, and not DFT, 4 runs (210 atoms): 32 to 36 s each on 4 vCPUs (AMD EPYC, Intel Xeon).", "PBEsol relaxation, in VASP, 4 runs (210 atoms): 601 to 1,965 s each on 32 vCPUs (AMD EPYC, Intel Xeon).", "r²SCAN single point with optical matrix elements, in VASP, 6 runs (210 atoms): 2,641 to 3,692 s each on 32 vCPUs (AMD EPYC, Intel Xeon).", "PBEsol single point with optical matrix elements, in VASP, 6 runs (210 atoms): 1,251 to 2,795 s each on 32 vCPUs (AMD EPYC, Intel Xeon).", "LDA single point with optical matrix elements, in VASP, 6 runs (210 atoms): 875 to 1,930 s each on 32 vCPUs (AMD EPYC, Intel Xeon)."]}